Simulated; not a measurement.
{"formula": "Ta4Rh5", "space_group": "I4/mmm", "property": "optical response and colour of a metal", "method": {"name": "r²SCAN", "program": "dft", "known_error": "In our tests on 21 metals, its reflectance near 633 nm missed the measured one by 4 percentage points in the median, but by 19 to 28 in copper, TiN and AuAl₂, and in an earlier test by 38 in VN."}, "notes": ["The spectrum is that of independent particles, without local fields or spin–orbit coupling. The free electrons' damping isn't calculated, but taken as 0.1 eV. The transitions between bands are smeared by 0.1 eV, and their lifetimes, which would smooth peaks and dips, are left out.", "A reflectance is a flat surface's at normal incidence, and the colour is that of its mirror reflection in daylight. They and ε are means over polarisations. The film is free-standing and has that mean ε, and the sunlight is AM1.5G. The sphere is far smaller than the wavelength, and a value for a range is a mean over photon energy.", "The lowest plasmon is taken as the first energy at which ε₁ rises through zero with an ε₂ under 2, or under 5 if that zero is sharp. The strongest peak of energy loss can lie far higher. Over 8 eV ε₁ often grazes zero, so the plasmon can be many eV wide, and another zero could have counted. Its energy hasn't been tested against measurement."], "values": {"unscreened_plasma_energy_of_free_electrons_eV": 2.92, "least_unscreened_plasma_energy_over_polarisations_eV": 2.66, "polarisation_of_plasmon_and_onset": "along c", "lowest_plasmon_eV": 23.25, "interband_onset_eV": null, "reflectance_percent": {"450 nm": 57, "550 nm": 57, "633 nm": 56, "650 nm": 55}, "permittivity_at_633_nm": {"ε1": 16, "ε2": 30}, "interband_ε2": {"0.5 eV": 69, "0.75 eV": 48, "1 eV": 34, "1.25 eV": 28, "1.5 eV": 29, "2 eV": 32, "3 eV": 30, "5 eV": 14}, "colour_CIELAB": {"L*": 80, "a*": 0, "b*": 0, "C*": 1}, "sunlight_absorbed_by_an_opaque_piece_percent": 42, "daylight_through_a_10_nm_film_percent": 13, "width_of_hyperbolic_range_eV": 0.0, "absorption_of_a_small_sphere_in_water_um2_per_um3": {"400 to 700 nm": 7.5, "700 to 1350 nm": 3.6}, "mean_interband_ε2_from_800_to_2500_nm": 38}, "structure": {"cell": {"a": 8.424, "c": 3.928}, "sites": [["Ta", "8i", 0.3132, 0, 0], ["Rh", "2a", 0, 0, 0], ["Rh", "8h", 0.3347, 0.3347, 0]], "relaxed_in": "r²SCAN", "starting_structure": "a calculated one from the Alexandria database"}, "ground_state": {"method": "r²SCAN", "program": "dft", "energy_above_hull_meV_per_atom": 24, "magnetic_order": "none"}, "notes_on_the_results": {"notes": ["The DFT code found the electrons' ground state again for the spectrum, with its own PAW datasets, at the structure that an earlier build had relaxed. The spectrum's ε₁ includes, at each photon energy, the part from the empty bands above those that are summed, and from the atoms' cores where their datasets allow that.", "The free electrons' plasma energy is 2.92 eV (2.7 across c and 3.4 along c). The plasmon is given for light polarised along c, where the crystal conducts best. That polarisation's ε₁ first rises through zero at 1.04 eV, but with an ε₂ of 29 that is too damped to count as a plasmon. The lowest zero that is sharp, or has little loss, is the plasmon at 23.25 eV.", "For light polarised along c, the ε₂ of the transitions between bands is already over 1 at 0.3 eV, the lowest energy that is looked at, so no onset is given. A clear window, in which it stays under 1 just above the plasmon, is looked for only where the plasmon lies under 5 eV.", "At 633 nm, depending on the polarisation, it reflects 54% across c and 59% along c, a contrast of 5 points.", "The absorption of a small sphere of it in water has no strong, clear peak between 0.5 and 5 eV, but rises to 38 μm² per μm³ by 5 eV. The sphere's plasmon needs ε₁ near −3.5 and a small ε₂.", "From 3.02 eV to 3.60 eV, ε₁ is negative for one polarisation and positive for another, and that is the widest of several such stretches. But to count as hyperbolic it has to be larger in size than ε₂ in both, and no such range is 0.05 eV wide. Within that stretch it comes nearest at 3.32 eV, where ε is 2.3 + 25i across c and −5.4 + 27i along c.", "ε₁ only grazes zero at the plasmon of 23.25 eV, so a small change in ε₁ would remove that crossing. At energies just above the plasmon it stays under 0.03, and it turns negative again at 23.49 eV. It then stays negative to the spectrum's end, at 24.00 eV."]}, "run_times": {"this_property": ["r²SCAN single point with independent-particle optics (9 atoms, 648 k-points, 89 empty bands, k·p interpolation between the k-points): 28 s on 16 vCPUs (Intel Xeon)."]}}